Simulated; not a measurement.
{"what": "the Si 2p XPS line, atom by atom", "series": ["the Si 2p line in this stack, by the atom's bonds and depth, with typical atoms of the commonest and the most unlike bondings", "the Si 2p line of Si in each bonding at an interface, from that of the amorphous Al₂SiO₅ there, by the stack"], "stack": "Al₂SiO₅ on GaN(0001)", "model": "The clean cell has 275 atoms and is 11.5 × 11.5 Å in the plane. It repeats 13 Å of GaN and 11 Å of amorphous Al₂SiO₅, with no vacuum. The cell is a periodic stack of 13 Å of GaN(0001), at its own r²SCAN lattice in the plane, and 11 Å of amorphous Al₂SiO₅, of about 2.8 g/cm³. The channel's two faces have 14 Ga–O, 7 N–Al, 5 N–Si, 3 N–H and 1 Ga–H bonds. The film has just enough oxygen to close every shell. The learned potentials NEP89 and PET-MAD melted the film and cooled it over about 110 ps, with restraints that kept the faces' chosen bonds, the layers and a small dipole, and kept it from crystallising. It was chosen from several such quenches for a clean gap and a weak field in the channel, in r²SCAN. r²SCAN made and undid 12 defects in it, to let it settle, and relaxed its atoms and its period. A real interface has many local structures, and this is only one model.", "method": "XPS binding energies by ΔSCF in VASP 6.6.1, with plane waves to 420 eV and PAW potentials, in the screened hybrid HSE06, the meta-GGA r²SCAN and the GGA PBEsol, each self-consistent. A binding energy is the total energy with one core electron taken from one atom, less the ground state's, with the atoms held. The valence electrons relax about the hole. The hole is spherical and has no spin, and the other core electrons are frozen, so there are no multiplets, spin–orbit splittings, satellites or widths. The structures were relaxed beforehand in our DFT code's HSE06. The runs have the one k-point (¼, ¼, ¼). The electron leaves the cell, and the hole's periodic images are removed by this study's own solution of Komsa and Pasquarello's model, with the layers' calculated optical permittivities. That leaves a lone hole at its nearest interface, with the thick layer on each side going on for ever, and with any layer of under 8.5 Å between them as it is. No layer has free carriers. The PAW files are Al_GW, Ga_d, H, N, O and Si_GW. VASP's warning from BRMIX comes once, as a charged cell's run starts from neutral atoms' densities, and is harmless there. Where mixing didn't settle, a run went on by direct minimisation, and any error from FEXCP is that first try's.", "known_errors": "Against measurements, this study's HSE06 values (r²SCAN's at metals) were off on average by 0.32 eV (28.4%) in 55 shifts of atoms at interfaces or defects (with the right sign in 50 of the 51 of 0.3 eV or more), 0.33 eV (12.1%) in 16 shifts between layers (with the right sign in 16 of the 16 of 0.3 eV or more) and 0.42 eV (42% of a typical shift of 1 eV) in 38 lines counted from another element's or from a metal's Fermi level. Our marks are 25% with nine right signs in ten for each of the first two groups, and 0.5 eV for the third. By those, the first misses. Without GeO₂'s values, whose miss led us to change Ge's PAW file, the first group was 0.29 eV (26.6%) off, and the first misses. 49 more measured values have no calculated one. A measured peak's assignment to a bonding is itself often inferred, and some were measured on another shell, as Ga's and Ge's 3d. Of the shifts in the first two groups, Si's 36 were 0.20 eV (10.8%) off. As a test of the frozen core, HSE06's shifts between gas molecules were set against all-electron ΔSCF in PySCF: Si 2p was, on average over 5 shifts, 0.26 eV (12%) too large. In r²SCAN, a cell of twice the area moved six shifts in three clean stacks by up to 0.04 eV (4% of a shift of 1 eV), and a 4 × 4 mesh of k-points by up to 0.01. A shift between two layers includes this model's interface dipole. Its error can only be judged from the band offsets, which have the functional's own error too.", "conventions": "A shift is positive where the binding energy is higher, and counts from a layer's mean line in the clean stack: Si 2p from that of the amorphous Al₂SiO₅. A mean line is that of the layer's regular inner atoms, with their mean initial state and the mean screening of up to three of them. A shift's initial-state part is that of the core's Kohn–Sham level in the ground state, and its final-state part is the rest, which comes from how the hole is screened. Each binding energy is calculated as a difference from the same line in a gas, and put on an absolute scale by the measured Si 2p at 107.3 eV in SiH₄ (as given in Ozaki, arXiv:1607.05544, 2016). A shift uses no measured value. The valence edge of GaN is its bulk's, at the layer's middle in the clean stack, in each functional's own bands, and a crystal's includes spin–orbit coupling. Its distance from this cell's last filled level is our DFT code's, with r²SCAN's for PBEsol. A measurement from the Fermi level is higher by that level's height over the edge. An IAO charge is an atom's charge in our DFT code's intrinsic atomic orbitals, in HSE06, without the hole. Atoms keep their numbers in the clean stack. A depth counts from the plane that divides two layers, which an interface's own atoms can lie on either side of. Interface 1 is the Ga face, (0001), of GaN under Al₂SiO₅. Interface 2 is the N face, (000-1), of GaN under Al₂SiO₅.", "mean_lines": [{"line": "Si 2p", "layer": "amorphous Al₂SiO₅", "inner_atoms": 5, "of_which_a_hole_counts_in_the_mean": 3, "shift_eV": "the zero", "Si 2p binding energy from the valence edge of GaN, eV": {"HSE06": 100.52, "r²SCAN": 101.07, "PBEsol": 101.12}, "standard_deviation_of_their_initial_state_shifts_in_PBEsol_eV": 0.24, "slope_of_the_layer's_initial_state_shifts_along_z_in_PBEsol_eV_per_nm": 0.09, "part of the line that is screening by the other layers, in the continuum model, eV": -0.11}], "atoms_with_a_hole": [{"atom": "Si199", "place": "4.7 Å into the amorphous Al₂SiO₅ from interface 1", "bonds_angstrom": {"O197": 1.557, "O225": 1.588, "O248": 1.665, "O266": 1.675}, "iao_charge": 1.77, "Si 2p shift, eV": {"HSE06": -0.44, "r²SCAN": -0.43, "PBEsol": -0.41}, "parts_of_PBEsol's_shift_eV": {"initial_state": -0.4, "final_state": -0.01}}, {"atom": "Si179", "place": "4.8 Å into the amorphous Al₂SiO₅ from interface 2", "bonds_angstrom": {"O196": 1.561, "O200": 1.625, "O254": 1.669, "O171": 1.728}, "iao_charge": 1.78, "Si 2p shift, eV": {"HSE06": -0.12, "r²SCAN": -0.12, "PBEsol": -0.12}, "parts_of_PBEsol's_shift_eV": {"initial_state": -0.08, "final_state": -0.04}}, {"atom": "Si173", "place": "4.6 Å into the amorphous Al₂SiO₅ from interface 2", "bonds_angstrom": {"O226": 1.565, "O252": 1.586, "O183": 1.634, "O187": 1.686}, "iao_charge": 1.79, "Si 2p shift, eV": {"HSE06": 0.11, "r²SCAN": 0.1, "PBEsol": 0.1}, "parts_of_PBEsol's_shift_eV": {"initial_state": 0.04, "final_state": 0.06}}, {"atom": "Si169", "place": "2.9 Å into the amorphous Al₂SiO₅ from interface 2", "bonds_angstrom": {"O227": 1.584, "O256": 1.629, "O251": 1.67, "O207": 1.691}, "iao_charge": 1.77, "Si 2p shift, eV": {"HSE06": 0.39, "r²SCAN": 0.38, "PBEsol": 0.36}, "parts_of_PBEsol's_shift_eV": {"initial_state": 0.48, "final_state": -0.12}}, {"atom": "Si269", "place": "1.1 Å into the amorphous Al₂SiO₅ from interface 2", "bonds_angstrom": {"O180": 1.605, "O210": 1.642, "O273": 1.668, "N4": 1.887, "O239": 2.133}, "iao_charge": 1.7, "Si 2p shift, eV": {"HSE06": 0.02, "r²SCAN": -0.03, "PBEsol": -0.03}, "parts_of_PBEsol's_shift_eV": {"initial_state": 0.48, "final_state": -0.51}}, {"atom": "Si262", "place": "0.7 Å into the amorphous Al₂SiO₅ from interface 2", "bonds_angstrom": {"O224": 1.585, "O239": 1.616, "O268": 1.623, "N14": 1.757}, "iao_charge": 1.72, "Si 2p shift, eV": {"HSE06": -0.46, "r²SCAN": -0.48, "PBEsol": -0.44}, "parts_of_PBEsol's_shift_eV": {"initial_state": -0.11, "final_state": -0.33}}], "agreement_of_the_functionals_on_those_shifts": {"margin": 0.1, "all methods": {"on_each_atom's_sign": {"agree": 4, "disagree": 0, "too_close_to_tell": 2}, "on_each_pair's_order": {"agree": 12, "disagree": 0, "too_close_to_tell": 3}}, "r²SCAN against HSE06": {"on_each_atom's_sign": {"agree": 4, "disagree": 0, "too_close_to_tell": 2}, "on_each_pair's_order": {"agree": 12, "disagree": 0, "too_close_to_tell": 3}, "mean_difference": -0.0133, "mean_absolute_difference_as_percent_of_the_mean_size": 6.5, "mean_absolute_difference_in_changes_between_atoms_as_percent_of_their_mean_size": 6.0}, "PBEsol against HSE06": {"on_each_atom's_sign": {"agree": 4, "disagree": 0, "too_close_to_tell": 2}, "on_each_pair's_order": {"agree": 12, "disagree": 0, "too_close_to_tell": 3}, "mean_difference": -0.00667, "mean_absolute_difference_as_percent_of_the_mean_size": 9.1, "mean_absolute_difference_in_changes_between_atoms_as_percent_of_their_mean_size": 9.3}}, "PBEsol's initial-state shifts of all the Si atoms, with no hole": [{"layer": "amorphous Al₂SiO₅", "bonded_to": "three O and one N", "atoms": 3, "mean_eV": 0.1, "range_eV": [-0.27, 0.66]}, {"layer": "amorphous Al₂SiO₅", "bonded_to": "four O and one N", "atoms": 2, "mean_eV": 0.4, "range_eV": [0.32, 0.48]}, {"layer": "amorphous Al₂SiO₅", "bonded_to": "four O", "atoms": 10, "mean_eV": -0.02, "range_eV": [-0.86, 0.48]}], "median minutes for one hole on 32 CPUs, with each functional starting from the last one's orbitals": {"PBEsol": 6.1, "r²SCAN": 6.0, "HSE06": 51.0}, "run_times": ["single points of the ground state in VASP, in PBEsol, then r²SCAN, then HSE06 (275 atoms): 3,941 s on 32 vCPUs (AMD EPYC).", "single points with a core hole in VASP, in PBEsol, then r²SCAN, then HSE06, 6 runs (275 atoms): 2,978 to 4,542 s each on 32 vCPUs (AMD EPYC, Intel Xeon)."]}